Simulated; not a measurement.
{"formula": "La10In3As3", "space_group": "P-62m", "property": "relaxed structure and formation energy", "method": {"name": "r²SCAN", "program": "dft", "known_error": "On alloys and other crystals with few anions or none in our tests, it missed measured formation enthalpies by 0.05 eV per atom and volumes by 1.5% on average. Its competing phases and elements may have used any of our builds. Put on one zero, their energies agreed within 0.13 meV per atom in nine of ten, but about one magnetic run in fifty ended in another state."}, "notes": ["DFT took every step of the relaxation. No distortion of lower symmetry was looked for, except any that an order of spins or orbitals brings, so the crystal may be unstable against one.", "The hull is built from a list of measured and predicted phases of these elements, in the same method. Most of those were relaxed by a learned potential and then loosely by DFT, which in a few left the potential's cell as it was.", "The states at the Fermi level are averaged over about 0.1 eV.", "A label such as La1 counts that element's sites, in the structure's order.", "Our list of phases has no other structure of this formula, so none was compared."], "caution": "Some of these results are doubtful; see the notes after them.", "values": {"formation_energy_eV_per_atom": -0.865, "energy_above_hull_meV_per_atom": 108, "cohesive_energy_eV_per_atom": 4.31, "band_gap_eV": 0.0, "states_at_fermi_level_per_eV_per_atom": 0.75, "unenhanced_sommerfeld_coefficient_mJ_per_K2_per_mol_of_atoms": 1.77, "density_g_per_cm3": 6.38, "volume_Å3_per_atom": 31.83, "magnetic_order": "ferromagnetic", "kind_of_order_is_decided_in_this_method": false, "net_moment_μB_per_formula_unit": 0.52, "dimensions_of_bonding": 3, "is_polar": false, "nearest_neighbours_Å": {"La–As": 3.08, "La–La": 3.08, "La–In": 3.2}, "neighbours": {"La1": "3 In (2 at 3.20 and 1 at 3.30 Å), 2 As at 3.62 Å and 10 La (6 at 4.01 and 4 at 4.12 Å)", "La2": "3 As (2 at 3.08 and 1 at 3.49 Å, the nearest two 161° apart), 2 In at 3.69 Å and 10 La (4 at 3.89, 2 at 3.94 and 4 at 4.12 Å)", "La3": "8 La (1 at 3.08 and 7 at 3.76 to 4.01 Å), 3 As at 3.29 Å and 3 In at 3.41 Å", "In": "9 La at 3.20 to 3.69 Å", "As": "9 La at 3.08 to 3.62 Å"}, "lowest_mixture_of_other_formulas": [{"formula": "LaAs", "space_group": "Fm-3m", "share_of_atoms": 0.375, "formation_energy_eV_per_atom": -1.838, "structure_is_from": "the Materials Project"}, {"formula": "La3In", "space_group": "P6_3/mmc", "share_of_atoms": 0.375, "formation_energy_eV_per_atom": -0.392, "structure_is_by_analogy": true}, {"formula": "La5In3", "space_group": "I4/mcm", "share_of_atoms": 0.25, "formation_energy_eV_per_atom": -0.547, "structure_is_by_analogy": true}], "energy_above_that_mixture_meV_per_atom": 108}, "structure": {"cell": {"a": 9.268, "c": 6.846}, "sites": [["La", "3f", 0.2498, 0, 0], ["La", "3g", 0.7546, 0, 0.5], ["La", "4h", "1/3", "2/3", 0.2748], ["In", "3f", 0.6058, 0, 0], ["As", "3g", 0.3784, 0, 0.5]], "relaxed_in": "r²SCAN", "before_relaxation": {"source": "a guess, made by putting other elements into a known structure and scaling its cell", "space_group": "P-62m", "cell": {"a": 9.173, "c": 6.695}, "sites": [["La", "3f", 0.2367, 0, 0], ["La", "3g", 0.7636, 0, 0.5], ["La", "4h", "1/3", "2/3", 0.2433], ["In", "3f", 0.6053, 0, 0], ["As", "3g", 0.396, 0, 0.5]]}}, "notes_on_the_results": {"notes": ["Through its 2 As, La1 shares corners with 16 La (La–As–La 71 to 142°). Through its 3 As, La2 shares edges with 4 La, and corners with 16 La (La–As–La 75 to 142°). Through its 3 As, La3 shares a face with 1 La, edges with 3 La, and corners with 15 La (La–As–La 71 to 142°). That count leaves out In.", "Started from a learned potential's guess instead, DFT relaxes the crystal into another form, which isn't clearly lower.", "The formation energy is relative to double hcp La, tetragonal In and black As (not its usual form).", "The La₃In in the mixture lies 6 meV per atom below a measured form, which is in space group Pm-3m (COD 1538828).", "The magnetic order is undecided, since a rougher run with opposed spins, which are slight within the atomic spheres, ended near or below parallel spins and wasn't followed up. DFT often gives a metal weak moments that the real one lacks, so this one's may not be real."]}, "run_times": {"relaxation_and_ground_state": ["The learned potential PET-MAD, first guess at the structure, which DFT may not use (16 atoms): 14 s on 4 vCPUs (AMD EPYC).", "r²SCAN single point, 11 runs (16 atoms): from 25 s (80 k-points, light settings) to 2.5 min (36 k-points, spin-polarised) on 4 vCPUs (Intel Xeon), summing to 16 min.", "r²SCAN single point, 11 runs (spin-polarised): from 24 s to 1.7 min (both of those: 32 atoms, 48 k-points, light settings) on 16 vCPUs, summing to 11 min.", "r²SCAN relaxation, 5 runs (16 atoms): from 41 s to 2.4 min (both of those: 36 k-points, spin-polarised, 9 steps) on 16 vCPUs, summing to 6.5 min.", "r²SCAN single point with band energies (16 atoms, 216 k-points, bands at 68 k-points, spin-polarised): 3.7 min on 16 vCPUs (Intel Xeon).", "Together these used 6.8 vCPU-hours."]}}